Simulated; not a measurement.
{"title": "A matched pair for the selective deposition of Ru: Ru(EtCp)₂, with toluidine as the inhibitor, on Ru(0001) and on SiOCH", "precursor": "Ru(EtCp)₂ [bis(ethylcyclopentadienyl)ruthenium]", "inhibitor": "toluidine [p-toluidine]", "series": ["Selective deposition: Ru(EtCp)₂ [bis(ethylcyclopentadienyl)ruthenium], after each inhibitor, on two surfaces. The first is bare Ru(0001), and the second is methylated amorphous SiO₂ (a model of SiOCH), with 2.8 Si–CH₃ and 1.4 OH per nm²"], "method": "Plane-wave PAW DFT, on periodic slabs. Learned potentials quenched any glass and proposed the poses and paths, and r²SCAN+rVV10 refined the lowest, so it gives the structures, bond lengths and charges. The other functionals' energies are single points on those structures, with hybrids only where the slab has a gap. A lower pose or path may exist, and only a few sorts of first reaction were searched. On a layer those were up to three sorts at what is left of the surface, and one attack on the inhibitor.", "known_errors": "Such calculations failed our test of whether they predict a measured selectivity. A kinetic rule, which we fixed beforehand, turned their energies into a call of growth on one surface, on the other, or with no selectivity. It was right for 22 of 50 published cases (44%), where always saying “no selectivity” is right for 25. Of the 25 selective cases it got 6 and had 3 backwards, and it called 9 of the other 25 selective. Where all the functionals agreed it was right for 19 of 38. On 24 further cases it got 11, as does that same guess. This tests the slabs, the energies and that rule together, and says nothing of any one energy's accuracy. The simpler comparisons of rates that are given here weren't tested themselves, and neither they nor the methods' agreement should be read as a forecast of whether or where a film grows. Each surface is one small, ideal patch, which is taken to stay as it is. A rate is that of the most reactive site that was found, however scarce, so a face with few such sites can seem as reactive as one with many. Steps, grain boundaries, dirt, later reactions, the precursor's decomposition in the gas and the growth of nuclei are left out, so a ratio of first steps' rates isn't a film's selectivity. This method's transition states missed our check against measurements: r²SCAN+rVV10 put 18 of 19, mostly of small molecules on silicon and metals, lower against the gas than experiments do, and was off by 0.38 eV on average (76% of their mean size, or 3.7 decades in a rate at 250 °C), and rev-vdW-DF2 by 0.30 eV (59%). A second check judged r²SCAN+rVV10's mean errors by pass marks that we fixed beforehand. Its measurements are mostly of small molecules, and its desorptions mostly of weakly bound ones, near 200 K. The 55 free-energy barriers to desorption from metals were 22% off, mostly too high, which passes, but is no better than guessing one value for all (rev-vdW-DF2 was 30% off, mostly too low, and misses). Without Au and Ag r²SCAN+rVV10's error is 32%, which would miss. The 31 on bare oxides and graphite were 18% off, which passes (rev-vdW-DF2 was 29% off, and misses). The 20 prefactors of desorption were 1.5 decades off, mostly too high, which only just passes, but is no better than guessing one value for all. The 16 free-energy barriers to a first reaction on metals were 26% off, mostly too low, which misses (rev-vdW-DF2 was 26% off, mostly too low, and misses). The 14 free-energy barriers to a layer's decomposition on metals were 51% off, mostly too high, which misses, and is no better than guessing one value for all (rev-vdW-DF2 was 50% off, and misses). The worst was four times too high, in a perfect layer that left its fragments no free site, and 3 more layers gave no value. The 10 chances that a precursor reacts at a collision were 4.2 decades off, too high in 8, which misses, and is no better than guessing one value for all (rev-vdW-DF2 was 4.0 decades off, too high in 8, and misses). About half of those references are our estimates from the dose that saturates a face, whereas the calculation is for its best site. The 12 chances that H₂ or CH₄ reacts at a collision with a metal were 1.6 decades off, too high in 12, which passes (rev-vdW-DF2 was 1.0 decades off, too high in 10, and passes). The 43 full layers' densities were 27% off, which misses. On metals the outcome was right for 42 of 43 molecules that react on heating, and 18 of 27 that leave whole, which misses. Another 5 of its slowest cases hadn't ended. No rate was checked for a precursor of Mo, Ru or Hf, on a native oxide, or for any precursor on a layer. The SiOCH slab may not be in its lowest form. ", "definitions": "Energies are electronic ones, in eV, with no zero-point term. A binding energy, a top and a reaction energy count from the surface and the molecule apart, and are negative where they lie lower. A reaction's top is its highest saddle, or what stands in for one, and its products may lie higher still. Its barrier is that top above the whole molecule's bound state, as it's given. No barrier was searched between that state and the gas or a path's start, so the desorption barrier is taken as the binding's size. A reaction's values are those of the site where its path was followed, and its product may lie lower at another. A table of the fastest reaction's rates takes each method's own fastest at each temperature. But on a layer each reaction's way in from the gas was followed too, and gives the top where it's the harder step. A star marks what is bound to the surface, and ·H a molecule or ligand that has taken up a hydrogen.", "rates": {"about": "Rates are by transition-state theory, from each named method's energies on r²SCAN+rVV10's structures, with a value for each temperature. The spread is the range of the methods' logarithms. rev-vdW-DF2 and optB88-vdW are close kin, so their agreement shows little. Gases are ideal, with their translation, rigid rotation, symmetry number and spin. Calculated vibrations are r²SCAN+rVV10's harmonic ones, of the whole molecule and of the surface's light atoms that it engages. A small imaginary one counts as real, and any under 50 cm⁻¹ is raised to that. Estimated vibrations come from a rule of ours, which turns a gas's rigid motions into soft vibrations and is fitted to calculated ones, so their prefactors are only typical ones. On 919 calculated states, most of them outside that fit, it misses the free energy's thermal part by 12% on average (about 13-fold in a rate at 280 °C), and by far more with bulky ligands, so it's shifted to match a like calculated state where there is one. For a bulky precursor that is bonded or reacting on an insulator's layer, that shift instead comes from fits of ours to how tightly its structure is held, made on about 4,000 calculated states. With each face left out in turn, they miss those states' thermal part by 5% on average (about threefold in a rate at 250 °C). They're less sure in the most crowded states, and at a top that is no saddle. On a conductor's layer the same fits are used, and are less sure, since they were made on insulators. They're corrected there by half of their mean miss on the clean face, for that precursor or else for others. Every site is taken to cover 0.2 nm², to match the calculated one, to ignore its neighbours and to trap each molecule that strikes it while it's empty. Desorption follows from that by detailed balance. “At once” marks a constant over kT/h, about 10¹³ s⁻¹, where this theory fails and no spread is given. A reaction's rate is how fast an unreacted site is converted for good, if that were its only reaction. A product can fall back until its by-product leaves, or until a further step uses it up, which is assumed to take a second. Only the time that a site spends unreacted is counted, so a rate can exceed that step's. An H atom that splits off an arriving molecule on a metal is assumed not to return. The rate includes the wait for a molecule, so it can't exceed the collisions, and methods that all reach that limit may still differ on the barrier. Tunnelling, other conformers and a weakly bound molecule's free gliding are left out, so the spread isn't the whole error. These are single steps on an ideal face, and not rates of growth.", "celsius": [150, 250, 350], "pressures_Pa": {"precursor": 10, "inhibitor": 100}}, "surfaces": {"Ru(0001)": {"is": "bare Ru(0001)", "work_function_eV": {"r²SCAN+rVV10": 5.15}}, "SiOCH": {"is": "methylated amorphous SiO₂ (a model of SiOCH), with 2.8 Si–CH₃ and 1.4 OH per nm²", "note": "This is one patch of 1.5 nm² of one glass, whose sites differ from each other and from other patches'. It has strained small rings, and hollows about 5 Å deep. Its methyls are all on top, where a real low-k film also has them inside, and often pores.", "slab's_band_edges_from_the_vacuum_eV": {"r²SCAN+rVV10": {"highest_filled": -7.73, "lowest_empty": -1.43}, "HSE06-D3(BJ)": {"highest_filled": -8.57, "lowest_empty": -1.24}}}}, "precursor_on_the_clean_surfaces": {"Ru(0001)": {"cell": "1.01 nm², 64 atoms before the gas, 3×3 k-points and 510 eV", "doubts": ["Some of these results are doubtful; see the notes after them."], "whole_molecule": {"held_by": "3 bonds between its Ru and the face's Ru and 5 bonds between its C and the face's Ru", "shortest_distances_Å": {"its Ru to the face's Ru": 2.56, "its C to the face's Ru": 2.14}, "its_most_stretched_bond": "Ru–C, by 114%", "bader_charge_of_the_bound_molecule_e": -0.38, "binding_energy_eV": {"r²SCAN+rVV10": -3.15, "rev-vdW-DF2": -2.7, "optB88-vdW": -2.62, "spread": "0.53 eV (17%)"}, "vibrations": "calculated", "desorption": {"log10_prefactor_per_second_at_250_C": 18.1, "log10_rate_constant_per_second": {"r²SCAN+rVV10": [-20.3, -13.0, -8.0], "rev-vdW-DF2": [-15.0, -8.6, -4.3], "optB88-vdW": [-14.0, -7.9, -3.7], "spread": [6.3, 5.1, 4.3]}}}, "fastest_reaction_by_r²SCAN+rVV10_at_250_C": {"equation": "Ru(EtCp)₂ → C₁₄H₁₇Ru* + H*, by C–H scission", "doubts": ["Its top is the highest structure on the lowest way through all that DFT's search calculated, and may be no true saddle.", "Some of these results are doubtful; see the notes after them."], "sort": "scission of one of its C–H bonds", "lengths_at_its_top_Å": {"C–H, parting": 1.44}, "bader_charge_of_the_gas's_atoms_at_its_end_e": -0.59, "barrier_eV": {"r²SCAN+rVV10": 0.21, "rev-vdW-DF2": 0.18, "optB88-vdW": 0.22, "spread": "0.04 eV (19%)"}, "reaction_energy_eV": {"r²SCAN+rVV10": -3.94, "rev-vdW-DF2": -3.44, "optB88-vdW": -3.31, "spread": "0.63 eV (16%)"}, "vibrations": "calculated", "log10_prefactor_per_second_at_250_C": 13.0, "notes_on_the_results": {"doubts": ["An approximate top stands in for its transition state, so its rate is rough.", "On its path the molecule comes near its periodic image, so the values include that contact."]}}, "log10_rate_of_the_fastest_reaction_per_site_per_second": {"r²SCAN+rVV10": [4.2, 4.1, 4.1], "rev-vdW-DF2": [4.2, 4.1, 4.1], "optB88-vdW": [4.2, 4.1, 4.1], "spread": [0.0, 0.0, 0.0]}, "other_reactions": [{"equation": "Ru(EtCp)₂ → Ru(EtCp)* + EtCp*", "no_result": "DFT followed it, but its top, its product or its rate was unsound, so its values are left out. As calculated it wasn't clearly faster than those that are given, though it might be."}], "notes_on_the_results": {"doubts": ["The bound molecule comes within 2.3 Å of its periodic image, so its energy includes that contact.", "The bound molecule has a bond far longer than in the gas (Ru–C, by 114%), so it's only loosely called whole. Its binding, and the barriers that count from it, are those of a molecule that has already opened or partly come apart."]}}, "SiOCH": {"cell": "1.45 nm², 109 atoms before the gas, 1×1 k-points and 540 eV", "whole_molecule": {"held_by": "no bond or hydrogen bond, going by distances", "shortest_distances_Å": {"its C to the face's H": 2.1}, "bader_charge_of_the_bound_molecule_e": 0.03, "binding_energy_eV": {"r²SCAN+rVV10": -0.84, "rev-vdW-DF2": -0.77, "optB88-vdW": -1.1, "HSE06-D3(BJ)": -0.97, "ωB97M-V": -0.9, "spread": "0.33 eV (39%)"}, "vibrations": "calculated", "desorption": {"log10_prefactor_per_second_at_250_C": 17.3, "log10_rate_constant_per_second": {"r²SCAN+rVV10": [8.6, 10.3, 11.4], "rev-vdW-DF2": [9.3, 10.9, 11.9], "optB88-vdW": [5.5, 7.8, 9.3], "HSE06-D3(BJ)": [7.0, 9.0, 10.3], "ωB97M-V": [7.8, 9.6, 10.8], "spread": [3.8, 3.1, 2.6]}}}, "fastest_reaction_by_r²SCAN+rVV10_at_250_C": {"equation": "O–H* + Ru(EtCp)₂ → O–Ru(EtCp)* + EtCpH", "doubts": ["Some of these results are doubtful; see the notes after them."], "sort": "exchange of its EtCp with the face's O–H", "lengths_at_its_top_Å": {"O–H, parting": 1.24, "H–C, forming": 1.35}, "barrier_eV": {"r²SCAN+rVV10": 2.02, "rev-vdW-DF2": 1.98, "optB88-vdW": 1.91, "HSE06-D3(BJ)": 2.21, "ωB97M-V": 2.35, "spread": "0.44 eV (22%)"}, "reaction_energy_with_the_by_product_in_the_gas_eV": {"r²SCAN+rVV10": 1.98, "rev-vdW-DF2": 1.89, "optB88-vdW": 1.57, "HSE06-D3(BJ)": 1.96, "ωB97M-V": 2.02, "spread": "0.45 eV (23%)"}, "desorption_barrier_of_the_by_product_eV": {"r²SCAN+rVV10": 1.73, "rev-vdW-DF2": 1.62, "optB88-vdW": 1.71, "HSE06-D3(BJ)": 1.57, "ωB97M-V": 1.57, "spread": "0.16 eV (9%)"}, "vibrations": "calculated", "log10_prefactor_per_second_at_250_C": 12.2, "notes_on_the_results": {"doubts": ["A stretch of its way has no located saddle, and a higher one may lie there."]}}, "log10_rate_of_the_fastest_reaction_per_site_per_second": {"r²SCAN+rVV10": [-18.6, -14.5, -11.5], "rev-vdW-DF2": [-17.8, -13.6, -10.9], "optB88-vdW": [-13.9, -10.6, -8.3], "HSE06-D3(BJ)": [-18.7, -14.3, -11.4], "ωB97M-V": [-19.5, -15.1, -12.5], "spread": [5.6, 4.5, 4.2]}}}, "inhibitor_on_the_clean_surfaces": {"Ru(0001)": {"cell": "1.01 nm², 64 atoms before the gas, 3×3 k-points and 510 eV", "whole_molecule": {"held_by": "5 bonds between its C and the face's Ru and 1 bond between its N and the face's Ru", "shortest_distances_Å": {"its C to the face's Ru": 2.15, "its N to the face's Ru": 2.22}, "its_most_stretched_bond": "C–C, by 5%", "bader_charge_of_the_bound_molecule_e": -0.34, "binding_energy_eV": {"r²SCAN+rVV10": -3.61, "rev-vdW-DF2": -3.14, "optB88-vdW": -2.86, "spread": "0.75 eV (21%)"}, "vibrations": "calculated", "desorption": {"log10_prefactor_per_second_at_250_C": 20.0, "log10_rate_constant_per_second": {"r²SCAN+rVV10": [-23.0, -14.8, -9.2], "rev-vdW-DF2": [-17.4, -10.2, -5.4], "optB88-vdW": [-14.1, -7.6, -3.2], "spread": [8.9, 7.2, 6.0]}}}, "fastest_reaction_by_r²SCAN+rVV10_at_250_C": {"equation": "toluidine → C₇H₈N* + H*, by C–H scission", "doubts": ["Some of these results are doubtful; see the notes after them."], "sort": "scission of one of its C–H bonds", "lengths_at_its_top_Å": {"C–H, parting": 1.45}, "bader_charge_of_the_gas's_atoms_at_its_end_e": -0.83, "barrier_eV": {"r²SCAN+rVV10": 0.85, "rev-vdW-DF2": 0.79, "optB88-vdW": 0.86, "spread": "0.07 eV (8%)"}, "top_eV": {"r²SCAN+rVV10": -2.76, "rev-vdW-DF2": -2.35, "optB88-vdW": -2.0, "spread": "0.76 eV (28%)"}, "vibrations": "calculated", "log10_prefactor_per_second_at_250_C": 13.2, "notes_on_the_results": {"doubts": ["By r²SCAN+rVV10 at 250 °C its H could return within a second, so its rate holds only if that H is carried off."]}}, "log10_rate_of_the_fastest_reaction_per_site_per_second": {"r²SCAN+rVV10": [4.5, 5.3, 5.3], "rev-vdW-DF2": [5.0, 5.3, 5.3], "optB88-vdW": [4.4, 5.3, 5.3], "spread": [0.6, 0.0, 0.0]}, "other_reactions": [{"equation": "toluidine → C₇H₈N* + H*, by N–H scission", "doubts": ["Some of these results are doubtful; see the notes after them."], "r²SCAN+rVV10": {"top_eV": -2.65}, "notes_on_the_results": {"doubts": ["Its reaction energy is that of a lower form of the product, to which no way was calculated."]}}]}, "SiOCH": {"cell": "1.45 nm², 109 atoms before the gas, 1×1 k-points and 540 eV", "whole_molecule": {"held_by": "1 hydrogen bond between its N and the face's H and 1 hydrogen bond between its H and the face's O", "shortest_distances_Å": {"its N to the face's H": 1.91, "its H to the face's O": 2.29}, "bader_charge_of_the_bound_molecule_e": 0.06, "binding_energy_eV": {"r²SCAN+rVV10": -1.03, "rev-vdW-DF2": -1.0, "optB88-vdW": -1.27, "HSE06-D3(BJ)": -1.15, "ωB97M-V": -1.1, "spread": "0.27 eV (26%)"}, "vibrations": "calculated", "desorption": {"log10_prefactor_per_second_at_250_C": 18.3, "log10_rate_constant_per_second": {"r²SCAN+rVV10": [7.4, 9.5, 10.9], "rev-vdW-DF2": [7.7, 9.8, 11.1], "optB88-vdW": [4.5, 7.2, 9.0], "HSE06-D3(BJ)": [5.9, 8.3, 9.9], "ωB97M-V": [6.5, 8.8, 10.3], "spread": [3.2, 2.6, 2.1]}}}, "fastest_reaction_by_r²SCAN+rVV10_at_250_C": {"equation": "OH* + toluidine → C₇H₈N* + H₂O", "sort": "condensation of its N–H with the face's O–H group", "lengths_at_its_top_Å": {"N–H, parting": 1.29, "Si–O, parting": 1.95, "H–O, forming": 1.22, "Si–N, forming": 1.84}, "barrier_eV": {"r²SCAN+rVV10": 1.92, "rev-vdW-DF2": 1.91, "optB88-vdW": 2.0, "HSE06-D3(BJ)": 1.99, "ωB97M-V": 1.99, "spread": "0.09 eV (5%)"}, "top_eV": {"r²SCAN+rVV10": 0.89, "rev-vdW-DF2": 0.91, "optB88-vdW": 0.73, "HSE06-D3(BJ)": 0.84, "ωB97M-V": 0.89, "spread": "0.18 eV (20%)"}, "reaction_energy_with_the_by_product_in_the_gas_eV": {"r²SCAN+rVV10": 0.18, "rev-vdW-DF2": 0.18, "optB88-vdW": 0.01, "HSE06-D3(BJ)": 0.03, "ωB97M-V": 0.06, "spread": "0.17 eV (94%)"}, "desorption_barrier_of_the_by_product_eV": {"r²SCAN+rVV10": 0.35, "rev-vdW-DF2": 0.3, "optB88-vdW": 0.36, "HSE06-D3(BJ)": 0.32, "ωB97M-V": 0.33, "spread": "0.06 eV (17%)"}, "vibrations": "calculated", "log10_prefactor_per_second_at_250_C": 12.0}, "log10_rate_of_the_fastest_reaction_per_site_per_second": {"r²SCAN+rVV10": [-11.7, -9.7, -8.3], "rev-vdW-DF2": [-11.9, -9.9, -8.5], "optB88-vdW": [-10.8, -8.2, -7.1], "HSE06-D3(BJ)": [-11.2, -9.2, -7.9], "ωB97M-V": [-11.8, -9.7, -8.3], "spread": [1.1, 1.7, 1.4]}, "other_reactions": [{"equation": "toluidine → C₇H₈N* + H*, by N–H scission, opening one of the face's Si–O bonds", "r²SCAN+rVV10": {"top_eV": 0.86}, "notes_on_the_results": {"doubts": ["At 250 °C its product mostly falls back."]}}]}}, "inhibitor_layers": {"Ru(0001)": {"form": "a layer of C₇H₈N from toluidine, held by C–Ru and N–Ru bonds (toluidine → C₇H₈N* + ½ H₂)", "molecules_in_the_cell": 3, "molecules_per_nm2": 1.9, "height_Å": 4.1, "bonds_to_the_face": {"C–Ru": {"for_each_molecule": 5.0, "mean_Å": 2.29}, "N–Ru": {"for_each_molecule": 1.0, "mean_Å": 2.14}}, "share_of_the_face_hidden_from_above": 0.84, "widest_opening_from_above_Å": 1.8, "widest_opening_with_one_missing_Å": 6.1, "energy_of_adding_the_first_eV": {"r²SCAN+rVV10": -2.99, "rev-vdW-DF2": -2.58, "optB88-vdW": -2.37, "spread": "0.62 eV (21%)"}}, "SiOCH": {"no_layer": "No layer was built, since by r²SCAN+rVV10 the whole molecule leaves within a second even at 100 °C, and no reaction that was found would leave a lasting product within an hour at 1 kPa and up to 400 °C."}}, "precursor_on_a_full_layer": {"Ru(0001)": {"cell": "1.57 nm², with 148 atoms in the slab and its layer, 2×2 k-points and a cutoff of 510 eV", "not_searched": ["The clean face's reaction Ru(EtCp)₂ → Ru(EtCp)* + EtCp* wasn't searched here."], "whole_molecule": {"held_by": "no bond or hydrogen bond, going by distances", "shortest_distances_Å": {"its H to an inhibitor's H": 2.15}, "height_of_its_Ru_above_the_undisturbed_layer's_highest_heavy_atom_Å": 3.2, "bader_charge_of_the_bound_molecule_e": -0.01, "binding_energy_eV": {"r²SCAN+rVV10": -0.88, "rev-vdW-DF2": -0.75, "optB88-vdW": -1.02, "spread": "0.27 eV (31%)"}, "vibrations": "estimated", "desorption": {"log10_prefactor_per_second_at_250_C": 18.2, "log10_rate_constant_per_second": {"r²SCAN+rVV10": [9.1, 10.8, 12.0], "rev-vdW-DF2": [10.6, 12.1, 13.1], "optB88-vdW": [7.4, 9.5, 10.9], "spread": [3.2, 2.6, 2.2]}}}, "fastest_reaction_by_r²SCAN+rVV10_at_250_C": {"equation": "Ru(EtCp)₂ → C₁₄H₁₇Ru* + H*, by C–H scission", "doubts": ["Some of these results are doubtful; see the notes after them."], "sort": "scission of one of its C–H bonds", "lengths_at_its_top_Å": {"C–H, parting": 1.53}, "barrier_eV": {"r²SCAN+rVV10": 1.68, "rev-vdW-DF2": 1.83, "optB88-vdW": 1.97, "spread": "0.29 eV (17%)"}, "top_eV": {"r²SCAN+rVV10": 0.8, "rev-vdW-DF2": 1.08, "optB88-vdW": 0.94, "spread": "0.28 eV (35%)"}, "reaction_energy_eV": {"r²SCAN+rVV10": 0.22, "rev-vdW-DF2": 0.54, "optB88-vdW": 0.4, "spread": "0.32 eV (145%)"}, "vibrations": "estimated", "log10_prefactor_per_second_at_250_C": 12.1, "notes_on_the_results": {"doubts": ["By r²SCAN+rVV10 at 250 °C its H could return within a second, so its rate holds only if that H is carried off."]}}, "log10_rate_of_the_fastest_reaction_per_site_per_second": {"r²SCAN+rVV10": [-10.3, -8.8, -7.7], "rev-vdW-DF2": [-13.7, -11.6, -10.0], "optB88-vdW": [-12.1, -10.2, -8.9], "spread": [3.4, 2.8, 2.3]}, "other_reactions": [{"equation": "[C₇H₇N]H* + Ru(EtCp)₂ → [C₇H₇N]Ru(EtCp)* + EtCpH, where the inhibitor's group is in square brackets", "r²SCAN+rVV10": {"top_eV": 2.23, "reaction_energy_with_the_by_product_in_the_gas_eV": 1.79}}]}}, "precursor_on_a_layer_with_one_molecule_missing": {"Ru(0001)": {"cell": "1.57 nm², with 132 atoms in the slab and its layer, 2×2 k-points and a cutoff of 510 eV", "not_searched": ["No further reaction was searched, since in the learned potential the precursor reacts freely with the face itself."], "whole_molecule": {"held_by": "bonding of its Ru to the face's Ru and bonding of its C to the face's Ru", "shortest_distances_Å": {"its Ru to the face's Ru": 2.53, "its C to the face's Ru": 2.11}, "height_of_its_Ru_above_the_undisturbed_layer's_highest_heavy_atom_Å": -0.7, "bader_charge_of_the_bound_molecule_e": -0.47, "binding_energy_eV": {"r²SCAN+rVV10": -2.36, "rev-vdW-DF2": -1.95, "optB88-vdW": -1.93, "spread": "0.43 eV (18%)"}, "vibrations": "estimated", "desorption": {"log10_prefactor_per_second_at_250_C": 18.6, "log10_rate_constant_per_second": {"r²SCAN+rVV10": [-9.3, -3.9, -0.3], "rev-vdW-DF2": [-4.4, 0.0, 3.0], "optB88-vdW": [-4.1, 0.2, 3.2], "spread": [5.2, 4.1, 3.5]}}}, "fastest_reaction_by_r²SCAN+rVV10_at_250_C": {"equation": "Ru(EtCp)₂ → C₁₄H₁₇Ru* + H*, by C–H scission", "doubts": ["Some of these results are doubtful; see the notes after them."], "sort": "scission of one of its C–H bonds", "lengths_at_its_top_Å": {"C–H, parting": 1.53}, "barrier_eV": {"r²SCAN+rVV10": 1.12, "rev-vdW-DF2": 1.1, "optB88-vdW": 1.15, "spread": "0.05 eV (4%)"}, "top_eV": {"r²SCAN+rVV10": -1.24, "rev-vdW-DF2": -0.86, "optB88-vdW": -0.78, "spread": "0.46 eV (37%)"}, "reaction_energy_eV": {"rev-vdW-DF2": -1.74, "optB88-vdW": -1.65}, "vibrations": "estimated", "log10_prefactor_per_second_at_250_C": 11.8, "notes_on_the_results": {"doubts": ["By r²SCAN+rVV10 at 250 °C its H could return within a second, so its rate holds only if that H is carried off.", "Its own way in had a hump, which isn't counted, since in the learned potential another pose gets to the face more easily. No path between the two was searched."]}}, "log10_rate_of_the_fastest_reaction_per_site_per_second": {"r²SCAN+rVV10": [-0.2, 2.1, 3.5], "rev-vdW-DF2": [0.1, 2.3, 3.6], "optB88-vdW": [-0.6, 1.8, 3.3], "spread": [0.7, 0.5, 0.3]}}}, "comparison": {"about": "These are calculated steps on ideal slabs, and no forecast of whether or where a film grows, even where the methods agree. A rule that we built on such steps called 22 of 50 published cases of selective deposition rightly (44%), where always saying “no selectivity” gets 25. What follows comes from the same states as the rates above. The precursor's uptake is how often an empty site gains it for at least a second. Where the bound molecule stays that long, every collision is assumed to count, less any that a calculated saddle before that state turns back. Otherwise it's the collisions times the chance of its likeliest reaction that leaves its central atom there. It has a range where a product can fall back or carry that atom off, or where the whole molecule, if it ignored its neighbours, would fill most sites but leaves within a second, as the further step that uses that state up takes a second or no time. Where r²SCAN+rVV10 has a by-product leave within that second, its calculated exit is the further step, and gives no range. By our own criterion the inhibitor stays where a lone molecule takes the layer's form within 100 s at 100 Pa, and then can't return to the gas within a second. A form that loses an H to a metal, or an acidic one to a bare metallic nitride's N or a metal's adsorbed O (whose hop to the metal is assumed), stays instead unless it's over 0.2 eV uphill in free energy, with that H adsorbed or gone as H₂ at 0.1 Pa, and always where we lack the H's energy. The layer is then taken to be complete, unless heat removes one of its molecules, or takes one over the top of a scission on a metal (other than a β hydrogen's), within a second, which may only thin it, and the precursor then has no rate. Nor has it where a form that wouldn't last crosses such a top, or loses one of two fragments other than H, sooner than it returns to the gas. Otherwise, where no form stays the surface is taken to be clean, though a few molecules may still break there, and where only another form does, whose layer wasn't calculated, the precursor has no rate. A layer is full by our own cut-off on what a further molecule gains, and a missing molecule's site is as it was before the inhibitor came. Further bonds, cross-links and reactions of a molecule's leftover ligands are left out, and only a few sorts of loss were searched. A form that has given off a by-product is assumed not to return, though on a hydroxylated oxide it might, by taking a neighbouring OH's proton.", "the_inhibitor's_fate": {"Ru(0001)": {"note": "These leave out its decomposition, which has no calculated rate.", "r²SCAN+rVV10": ["stays unless it decomposes", "stays unless it decomposes", "stays unless it decomposes"], "rev-vdW-DF2": ["stays unless it decomposes", "stays unless it decomposes", "stays unless it decomposes"], "optB88-vdW": ["stays unless it decomposes", "stays unless it decomposes", "stays unless it decomposes"]}, "SiOCH": {"r²SCAN+rVV10": ["reacts too slowly to stay", "reacts too slowly to stay", "reacts too slowly to stay"], "rev-vdW-DF2": ["reacts too slowly to stay", "reacts too slowly to stay", "reacts too slowly to stay"], "optB88-vdW": ["reacts too slowly to stay", "reacts too slowly to stay", "reacts too slowly to stay"], "HSE06-D3(BJ)": ["reacts too slowly to stay", "reacts too slowly to stay", "reacts too slowly to stay"], "ωB97M-V": ["reacts too slowly to stay", "reacts too slowly to stay", "reacts too slowly to stay"]}}, "log10_of_the_precursor's_uptake_on_Ru(0001)_over_that_on_SiOCH": {"without the inhibitor": {"r²SCAN+rVV10": ["18.8 to 22.8", 18.6, 15.6], "rev-vdW-DF2": ["19.1 to 22.0", 17.8, 15.0], "optB88-vdW": ["14.4 to 18.1", 14.7, 12.4], "spread": [4.7, 3.9, 3.2]}}, "at_250_C": {"the inhibitor": "By r²SCAN+rVV10, on Ru(0001) the inhibitor stays unless it decomposes, and on SiOCH it reacts too slowly to stay. On Ru(0001) no rate is given for the layer's loss by heat or H₂. The film's own surface is like Ru(0001), so in this model further doses of the inhibitor would fare on the film as they do there.", "without the inhibitor": "By r²SCAN+rVV10, on Ru(0001) the precursor binds by 3.2 eV and stays, and is assumed to be taken up at every collision, which is an upper limit, as any barrier on its way in is left out. On Ru(0001) its bound state already has a bond far longer than in the gas, and so is partly reacted. On SiOCH the precursor is taken up by reacting (O–H* + Ru(EtCp)₂ → O–Ru(EtCp)* + EtCpH), at under 10^-10 s⁻¹. On SiOCH part of that reaction's way has no calculated top, so the rate may be too high. Its calculated uptake is at least tenfold faster on Ru(0001) by all 3 methods."}}, "run_times": {"about": "Measured hours of all the calculations that this pair draws on, most of which other records share. A card is a GPU.", "programs": ["dft", "dft", "PET-MAD-S 1.6.0", "simple-dftd3 1.7"], "r²SCAN+rVV10": {"core_hours": 1654.28, "card_hours": 0.3}, "rev-vdW-DF2": {"core_hours": 197.27}, "optB88-vdW": {"core_hours": 186.88}, "HSE06-D3(BJ)": {"core_hours": 14.59, "card_hours": 0.03}, "ωB97M-V": {"core_hours": 41.92, "card_hours": 0.08}, "searches, and other runs": {"core_hours": 409.43, "card_hours": 0.2}}}